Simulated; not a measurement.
{"formula": "La4Ni2N", "space_group": "C2/m", "property": "optical response and colour of a metal", "method": {"name": "r²SCAN", "program": "dft", "known_error": "In our tests on 21 metals, its reflectance near 633 nm missed the measured one by 4 percentage points in the median, but by 19 to 28 in copper, TiN and AuAl₂, and in an earlier test by 38 in VN."}, "notes": ["The spectrum is that of independent particles, without local fields or spin–orbit coupling. The free electrons' damping isn't calculated, but taken as 0.1 eV. The transitions between bands are smeared by 0.1 eV, and their lifetimes, which would smooth peaks and dips, are left out.", "A reflectance is a flat surface's at normal incidence, and the colour is that of its mirror reflection in daylight. They and ε are means over polarisations. The film is free-standing and has that mean ε, and the sunlight is AM1.5G. The sphere is far smaller than the wavelength, and a value for a range is a mean over photon energy.", "r²SCAN misplaces the f levels of La, so the transitions from or to them are unreliable.", "The lowest plasmon is taken as the first energy at which ε₁ rises through zero with an ε₂ under 2, or under 5 if that zero is sharp. The strongest peak of energy loss can lie far higher. Over 8 eV ε₁ often grazes zero, so the plasmon can be many eV wide, and another zero could have counted. Its energy hasn't been tested against measurement."], "values": {"unscreened_plasma_energy_of_free_electrons_eV": 2.51, "least_unscreened_plasma_energy_over_polarisations_eV": 2.26, "polarisation_of_plasmon_and_onset": "in the direction in which the crystal conducts best", "lowest_plasmon_eV": 11.28, "interband_onset_eV": null, "reflectance_percent": {"450 nm": 46, "550 nm": 50, "633 nm": 51, "650 nm": 51}, "permittivity_at_633_nm": {"ε1": 0.27, "ε2": 17}, "interband_ε2": {"0.5 eV": 70, "0.75 eV": 50, "1 eV": 29, "1.25 eV": 22, "1.5 eV": 21, "2 eV": 17, "3 eV": 11, "5 eV": 6.6}, "colour_CIELAB": {"L*": 76, "a*": -1, "b*": 3, "C*": 4}, "sunlight_absorbed_by_an_opaque_piece_percent": 45, "daylight_through_a_10_nm_film_percent": 28, "width_of_hyperbolic_range_eV": 0.0, "absorption_of_a_small_sphere_in_water_um2_per_um3": {"400 to 700 nm": 18, "700 to 1350 nm": 6.3}, "mean_interband_ε2_from_800_to_2500_nm": 36}, "structure": {"cell": {"a": 13.272, "b": 3.78, "c": 7.948, "beta": 124.42}, "sites": [["La", "4i", 0.0931, 0, 0.3908], ["La", "4i", 0.3515, 0, 0.9523], ["Ni", "4i", 0.3927, 0, 0.3289], ["N", "2a", 0, 0, 0]], "relaxed_in": "r²SCAN", "starting_structure": "a calculated one from the Alexandria database"}, "ground_state": {"method": "r²SCAN", "program": "dft", "energy_above_hull_meV_per_atom": 50, "magnetic_order": "none"}, "notes_on_the_results": {"notes": ["The free electrons' plasma energy is 2.51 eV (2.8 along b, 2.5 at 8° from c and 2.3 nearly perpendicular to the bc plane). The plasmon is given for light polarised in the direction in which the crystal conducts best. That polarisation's ε₁ first rises through zero at 0.28 eV, but with an ε₂ of 123 that is too damped to count as a plasmon. The lowest zero that is sharp, or has little loss, is the plasmon at 11.28 eV.", "For light polarised in the direction in which the crystal conducts best, the ε₂ of the transitions between bands is already over 1 at 0.3 eV, the lowest energy that is looked at, so no onset is given. A clear window, in which it stays under 1 just above the plasmon, is looked for only where the plasmon lies under 5 eV.", "At 633 nm, by axis, ε is −2.1 + 20i at 10° from c, −1.0 + 13i along b and 3.9 + 17i at 24° from a. Depending on the polarisation, the reflectance runs from 48 to 56%, a contrast of 8 points.", "The absorption of a small sphere of it in water has no strong, clear peak between 0.5 and 5 eV, but rises to 80 μm² per μm³ by 5 eV. The sphere's plasmon needs ε₁ near −3.5 and a small ε₂.", "From 0.76 eV to 2.63 eV, ε₁ is negative for one polarisation and positive for another, and that is the widest of several such stretches. But to count as hyperbolic it has to be larger in size than ε₂ in both, and no such range is 0.05 eV wide. Within that stretch it comes nearest at 1.28 eV, where ε is −8.5 + 18i along b and 7.9 + 23i at 14° from a."]}, "run_times": {"this_property": ["r²SCAN single point with independent-particle optics (7 atoms, 400 k-points, 100-point k-mesh for the optics, 149 bands, k·p interpolation between the k-points): 3.4 min on 4 vCPUs (Intel Xeon)."]}}